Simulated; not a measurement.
{"sort": "exchange of an end group", "process": "chemical etching, by neutral molecules or atoms in a vacuum, with no ions, light or solvent", "equation": "(*Ge)(*GeF)₂GeF + H₂O(g) → (*Ge)(*GeF)₂Ge(OH) + HF(g)", "notation": "A star marks an atom that is bound to the rest of the solid, a dot a dangling bond, and (g) one molecule or atom in the gas.", "surface": "It was made from the H-ended face, with F in place of each H.", "molecules": ["H₂O, water"], "series": [{"what_changes": "the etchant", "here": "H₂O"}, {"what_changes": "the proton's relay", "here": "none"}, {"series": "A molecule breaks one of a surface atom's bonds (the etchant: H₂O; the proton's relay: none; the atom's end groups: F; the atom's bonds to the solid: 3; the kind of bond: an end group's)", "what_changes": "the surface and its site"}], "method": {"slab": "The slab was cut from the bulk crystal, with 5 atomic layers and an H-capped back. The lowest layer and its H are held. For this record DFT relaxed all but the 24 held atoms of the slab's 84 (Ge₆₀H₁₂F₁₂), in a periodic cell of 12.00 by 11.31 Å at 90° (1.36 nm²) that is 25 Å high. The cell's sides and the held atoms' places were set beforehand, with our DFT code, another plane-wave PAW code.", "dft": "Plane-wave PAW DFT in VASP 6.6.1, with a cutoff of 500 eV, a 2×2 mesh of k-points shifted from Γ by 0.5 and 0.5 of a step, Gaussian smearing of 0.01 eV and a dipole correction. Each gas is one molecule in a box, at the same cutoff. The PAW datasets are VASP's F_GW_new, Ge_GW, Ge_d, H_GW and O_GW_new, whose projectors are applied in real space on slabs. Of an element's two, the one with the d shell as valence is for its atoms in the bonds that the search named, those that leave, those bound to N, O or F before the step, and a gas's. Structures were converged on r²SCAN+rVV10's own forces, to 0.045 eV/Å unless a doubt says otherwise, by our optimiser, in which a learned potential only chooses the next point. Each energy is then a single point from a fresh start, with its total moment held at a whole number. Where a closed shell on a slab had orbitals that polarise easily, or a narrow gap, a start with opposed moments was tried too, and a triplet if that won, if the gap was narrow or, in r²SCAN+rVV10, if one atom had filled and empty levels close together. A molecule with a small gap was tried at other total moments. Other methods began from r²SCAN+rVV10's moments, and on a slab kept an open shell's total. The lowest state is given, and that search can miss a lower one. The values in HSE06-D3(BJ), rev-vdW-DF2 and RPBE are such single points on r²SCAN+rVV10's structures, and not those methods' own minima or saddles. RPBE has no dispersion term, so can put a state that dispersion binds, as it does a large adsorbed molecule, far too high. Short launches in RPBE start each run, seed its spins, and print the charges of r²SCAN+rVV10's orbitals, which they then hold still. Their energies and forces, of which VASP can warn, aren't used. HSE06's exact exchange is on VASP's coarser grid (PRECFOCK = Fast), which by an estimate puts about 1% of such cases off by 0.02 to 0.05 eV, or over 10% of a small value.", "search": "Paths were searched with the potential PET-MAD (PET-MAD-S 1.6, learned from r²SCAN without spin), with D3(BJ) added. From 1 choice of reacting atoms it relaxed 112 poses with the bonds half made, tried to climb from 16 of them to saddles, and drove the bonds from 10 other starts, and found 24 paths, repeats included. 3 of the lowest paths were then tried in DFT. The record gives one that runs downhill from the gas if there is one, and otherwise the lowest, preferring those without side reactions. Each saddle has a negative curvature in DFT, and was followed down on both sides. A lower path, or another reaction altogether, may exist. Any barrier between the gas and the path's start wasn't searched for in DFT. Beside those counts, a second search from 40 new starts, with another learned potential, offered DFT one further path. The lowest product was also sought by a second search, from new starts.", "zero_point_terms": "They are harmonic, from the vibrations of 8 atoms at and around the reacting bonds, with all the others held. DFT's are from central differences of 0.03 Å, which soften the turning of an X–H, so that a free H₂'s or HF's reads up to about 200i cm⁻¹. "}, "known_errors": ["Where 17 saddles from the same search were set against experiments, mostly for small molecules on silicon and metals, r²SCAN+rVV10's energy from the gas was off by 0.38 eV on average (70% of their mean size), and too low in 16. Against seven measured activation energies of eliminations from silanes, halodisilanes and germanes in the gas, r²SCAN+rVV10 with zero-point terms was off by 0.18 eV on average (8%), and missed our mark on the changes between like reactions (0.28 eV off, or about 100% of their mean size). On those molecules ωB97M-V (7%) and CCSD(T) (5%) met our marks. The highest step of one atom's removal didn't predict the measured activation energies of eight whole etches of Si and SiO₂, and missed our mark. Three of those, all by halogens or their atoms, had a stage for which no path to a stable product was found, and the other five were off by 0.8 eV on average (about 80%). These checks, and any counts of repeated searches, are from calculations in our DFT code, another code. The quickest 26 of 28 steps that were searched afresh in both codes had the same sort of outcome, though in one a search found only a part of the path. Their r²SCAN+rVV10 barriers and other energies differed by a mean 0.018 eV (under 2%), and by at most 0.05 eV but for two reaction energies (0.13 and 0.28 eV), whose searches probably found different products. The other 2 weren't compared.", "In a random 44 steps with a whole barrier, a harder search from another seed moved that by a mean 0.04 eV (3%), and lowered no highest saddle by over 0.05 eV, but in two it found only a barrier 0.3 or 0.5 eV (5 or 48%) higher. Of eight with a partial or stray path, it lowered one by 1.05 eV (75% of those barriers' mean). Of 11 with no barrier, it gave a saddle in one. ", "Energies are electronic ones, extrapolated to no smearing, with no zero-point, thermal or entropy terms and no spin–orbit coupling. They hold for this slab and coverage, and the slab's size wasn't varied for this case."], "reacting_bonds": {"mechanism_searched": "The reacting Ge atom gains OH, and the F atom from which it parts gains H.", "site_and_mechanism": "directly", "bonds_to_form": ["Ge49–O85", "F73–H86"], "bonds_to_break": ["O85–H86", "Ge49–F73"]}, "outcome": "Two saddles were found on the path. The step's largest rise is from the path's start to the products apart.", "values": [{"quantity": "barrier", "definition": "The energy of saddle 1 less that of the path's start. It's the path's largest rise from a minimum to a later saddle. Each method takes its own largest such value, among the sound states that it calculated, so in rev-vdW-DF2 and RPBE it's from the path's start to saddle 2.", "eV": {"r²SCAN+rVV10": 0.38, "HSE06-D3(BJ)": 0.49, "rev-vdW-DF2": 0.33, "RPBE": 0.65}}, {"quantity": "saddle's energy from the gas", "definition": "The energy of saddle 1 less that of the reactants apart. It's negative where the saddle lies below the gas's level. Each method takes its own largest such value, among the sound states that it calculated, so in rev-vdW-DF2 and RPBE it's from the reactants apart to saddle 2.", "eV": {"r²SCAN+rVV10": -0.25, "HSE06-D3(BJ)": 0.01, "rev-vdW-DF2": -0.22, "RPBE": 0.54}}, {"quantity": "reverse barrier", "definition": "The energy of saddle 1 less that of intermediate 2. It's the largest such rise on the way back from the path's end.", "eV": {"r²SCAN+rVV10": 0.15, "HSE06-D3(BJ)": 0.15, "rev-vdW-DF2": 0.11, "RPBE": 0.11}}, {"quantity": "largest rise", "definition": "Each method's own largest rise from one state to a later one, between the reactants and the products, among the states that it calculated. In r²SCAN+rVV10 it's from the path's start to the products apart.", "eV": {"r²SCAN+rVV10": 0.65, "HSE06-D3(BJ)": 0.49, "rev-vdW-DF2": 0.55, "RPBE": 0.65}}, {"quantity": "adsorption energy", "definition": "The energy of the path's start less that of the reactants apart. It's negative where the gas binds, before it reacts. Only places near the reacting sites were searched.", "eV": {"r²SCAN+rVV10": -0.63, "HSE06-D3(BJ)": -0.48, "rev-vdW-DF2": -0.54, "RPBE": -0.1}}, {"quantity": "reaction energy", "definition": "The energy of the products apart less that of the reactants apart. It's negative where the step releases energy. The surface after was relaxed from this path's end, and may not be in its lowest form.", "eV": {"r²SCAN+rVV10": 0.02, "HSE06-D3(BJ)": 0.01, "rev-vdW-DF2": 0.01, "RPBE": 0.13}}, {"quantity": "reaction energy before anything leaves", "definition": "The energy of the path's end less that of the reactants apart.", "eV": {"r²SCAN+rVV10": -0.3, "HSE06-D3(BJ)": -0.12, "rev-vdW-DF2": -0.2, "RPBE": 0.54}}, {"quantity": "desorption energy of what leaves", "definition": "The energy of the products apart less that of the path's end. It includes the surface's relaxation afterwards, and no barrier to it was searched for.", "eV": {"r²SCAN+rVV10": 0.32, "HSE06-D3(BJ)": 0.12, "rev-vdW-DF2": 0.2, "RPBE": -0.41}}], "notes": ["Where two minima follow each other on the path, the saddle between them wasn't located. They can differ in conformation or in bonding.", "A separate search over sites and conformers found no product of this equation alone that lies more than 0.05 eV below this path's."], "states": {"about": "All of these are r²SCAN+rVV10's, unless a key names another method. An atom's number is its place in the cell, and a bonded neighbour is any atom within about 1.3 times the sum of the covalent radii, which at a saddle can be a mere contact. Energies count from the surface before the step, with any arriving gas far away. An imaginary wavenumber is from DFT's curvature along a direction that the optimiser's model gave, so its size is roughly a lower limit. Stiff vibrations are the harmonic ones above 1300 cm⁻¹, of the atoms around the reacting bonds alone. A slab's gap and edges are those of the whole thin slab at its k-points, surface states and underside included, so they aren't the material's own. Those points omit Γ, so they can overstate even the slab's gap, and serve only to compare states. Where a molecule has no bound empty level, its LUMO is a state of its box. The dipole is the whole cell's, and is positive where its positive end is on top. Bader's charges are left out where their basins were doubtful, and on a slab with covalent bonds between like atoms, where their signs can mislead. Hirshfeld's are on another scale, and are usually several times smaller. ", "in_order": [{"state": "the surface before the step", "is": "a minimum", "lengths_Å": {"Ge49–F73": 1.74}, "bonded_neighbours_Å": {"Ge49": "F73 1.74, Ge55 2.43, Ge57 2.43, Ge45 2.45", "F73": "Ge49 1.74"}, "hirshfeld_charges_e": {"Ge49": 0.21, "F73": -0.21}, "gap_eV": {"r²SCAN+rVV10": 2.07, "HSE06-D3(BJ)": 2.43}, "band_edges_from_the_vacuum_eV": {"r²SCAN+rVV10": {"highest_filled": -7.59, "lowest_empty": -5.52}, "HSE06-D3(BJ)": {"highest_filled": -7.84, "lowest_empty": -5.41}}, "dipole_e_Å": -1.97}, {"state": "the arriving gas", "is": "a molecule of H₂O", "lengths_Å": {"O85–H86": 0.96}, "stiff_vibrations_per_cm": [1629, 3778, 3882], "bonded_neighbours_Å": {"O85": "H86 0.96, H87 0.96", "H86": "O85 0.96"}, "hirshfeld_charges_e": {"O85": -0.31, "H86": 0.15}, "homo_lumo_gap_eV": {"r²SCAN+rVV10": 7.19, "HSE06-D3(BJ)": 7.95}}, {"state": "the path's start", "is": "a minimum", "energy_eV": -0.63, "lengths_Å": {"Ge49–O85": 3.16, "F73–H86": 1.9, "O85–H86": 0.97, "Ge49–F73": 1.77}, "stiff_vibrations_per_cm": [1630, 3624, 3690], "bonded_neighbours_Å": {"Ge49": "F73 1.77, Ge55 2.42, Ge57 2.42, Ge45 2.44", "F73": "Ge49 1.77", "O85": "H87 0.97, H86 0.97", "H86": "O85 0.97"}, "hirshfeld_charges_e": {"Ge49": 0.19, "F73": -0.19, "O85": -0.23, "H86": 0.14}, "gap_eV": {"r²SCAN+rVV10": 2.05, "HSE06-D3(BJ)": 2.42}, "dipole_e_Å": -1.73}, {"state": "intermediate 1", "is": "a minimum", "energy_eV": -0.3, "lengths_Å": {"Ge49–O85": 2.04, "F73–H86": 1.99, "O85–H86": 0.98, "Ge49–F73": 1.92}}, {"state": "saddle 1", "is": "a saddle", "energy_eV": -0.25, "lengths_Å": {"Ge49–O85": 1.97, "F73–H86": 1.92, "O85–H86": 0.99, "Ge49–F73": 2.2}, "angles_deg": {"H86–O85–Ge49": 105, "F73–Ge49–O85": 72, "O85–H86–F73": 111, "Ge49–F73–H86": 72}, "stiff_vibrations_per_cm": [1593, 3228, 3387], "bonded_neighbours_Å": {"Ge49": "O85 1.97, F73 2.20, Ge55 2.44, Ge45 2.46, Ge57 2.48", "F73": "Ge49 2.20, Ge53 2.28", "O85": "H86 0.99, H87 0.99, Ge49 1.97", "H86": "O85 0.99"}, "hirshfeld_charges_e": {"Ge49": 0.21, "F73": -0.25, "O85": -0.15, "H86": 0.15}, "gap_eV": {"r²SCAN+rVV10": 1.94, "HSE06-D3(BJ)": 2.32}, "dipole_e_Å": -1.61, "other_bonds_since_the_reactants": "Ge53–F73 formed"}, {"state": "intermediate 2", "is": "a minimum", "energy_eV": -0.4, "lengths_Å": {"Ge49–O85": 1.95, "F73–H86": 1.68, "O85–H86": 1.0, "Ge49–F73": 2.95}, "stiff_vibrations_per_cm": [1563, 3204, 3212], "bonded_neighbours_Å": {"Ge49": "O85 1.95, Ge57 2.43, Ge55 2.45, Ge45 2.45", "F73": "Ge53 1.92", "O85": "H87 1.00, H86 1.00, Ge49 1.95", "H86": "O85 1.00"}, "hirshfeld_charges_e": {"Ge49": 0.18, "F73": -0.23, "O85": -0.15, "H86": 0.14}, "gap_eV": {"r²SCAN+rVV10": 1.88, "HSE06-D3(BJ)": 2.25}, "dipole_e_Å": -1.69, "other_bonds_since_the_reactants": "Ge53–F73 formed"}, {"state": "saddle 2", "is": "a saddle", "energy_eV": -0.28, "lengths_Å": {"Ge49–O85": 1.87, "F73–H86": 1.14, "O85–H86": 1.21, "Ge49–F73": 2.94}, "angles_deg": {"H86–O85–Ge49": 98, "F73–Ge49–O85": 52, "O85–H86–F73": 160, "Ge49–F73–H86": 49}, "stiff_vibrations_per_cm": [1521, 3471], "bonded_neighbours_Å": {"Ge49": "O85 1.87, Ge57 2.42, Ge55 2.44, Ge45 2.46", "F73": "H86 1.14, Ge53 2.31", "O85": "H87 0.98, H86 1.21, Ge49 1.87", "H86": "F73 1.14, O85 1.21"}, "hirshfeld_charges_e": {"Ge49": 0.19, "F73": -0.2, "O85": -0.19, "H86": 0.11}, "gap_eV": {"r²SCAN+rVV10": 1.99, "HSE06-D3(BJ)": 2.36}, "dipole_e_Å": -1.79, "other_bonds_since_the_reactants": "Ge53–F73 formed"}, {"state": "the path's end", "is": "a minimum", "energy_eV": -0.3, "lengths_Å": {"Ge49–O85": 1.83, "F73–H86": 1.02, "O85–H86": 1.39, "Ge49–F73": 2.95}, "stiff_vibrations_per_cm": [2164, 3523], "bonded_neighbours_Å": {"Ge49": "O85 1.83, Ge57 2.42, Ge55 2.44, Ge45 2.46", "F73": "H86 1.02", "O85": "H87 0.98, Ge49 1.83", "H86": "F73 1.02"}, "hirshfeld_charges_e": {"Ge49": 0.19, "F73": -0.18, "O85": -0.22, "H86": 0.12}, "gap_eV": {"r²SCAN+rVV10": 2.01, "HSE06-D3(BJ)": 2.38}, "dipole_e_Å": -1.81}, {"state": "the surface after the step", "is": "a minimum", "lengths_Å": {"Ge49–O85": 1.76}, "stiff_vibrations_per_cm": [3636], "bonded_neighbours_Å": {"Ge49": "O85 1.76, Ge55 2.43, Ge57 2.43, Ge45 2.48", "O85": "H87 0.97, Ge49 1.76"}, "hirshfeld_charges_e": {"Ge49": 0.2, "O85": -0.28}, "gap_eV": {"r²SCAN+rVV10": 2.04, "HSE06-D3(BJ)": 2.41}, "band_edges_from_the_vacuum_eV": {"r²SCAN+rVV10": {"highest_filled": -7.45, "lowest_empty": -5.41}, "HSE06-D3(BJ)": {"highest_filled": -7.7, "lowest_empty": -5.29}}, "dipole_e_Å": -1.87}, {"state": "the leaving gas", "is": "a molecule of HF", "lengths_Å": {"F73–H86": 0.92}, "stiff_vibrations_per_cm": [4053], "bonded_neighbours_Å": {"F73": "H86 0.92", "H86": "F73 0.92"}, "hirshfeld_charges_e": {"F73": -0.22, "H86": 0.22}, "homo_lumo_gap_eV": {"r²SCAN+rVV10": 9.72, "HSE06-D3(BJ)": 10.73}}]}, "structures": {"about": "Positions in Å of the reacting groups and the atoms that hold them, with the vacuum along +z. The minima and saddles are r²SCAN+rVV10's. The slab is periodic in its plane, so two bonded atoms may be printed a cell apart.", "the path's start": "Ge45 6.00 -0.01 13.21; Ge49 5.94 1.41 15.19; Ge53 2.00 1.46 15.25; Ge55 3.99 2.85 15.19; Ge57 8.00 2.65 15.48; F73 5.74 0.32 16.57; O85 8.02 1.41 17.58; H86 7.24 0.83 17.62; H87 8.78 0.81 17.61", "saddle 1": "Ge45 5.99 0.00 13.21; Ge49 5.86 1.39 15.24; Ge53 2.11 1.41 15.36; Ge55 3.99 2.96 15.27; Ge57 7.95 2.71 15.28; F73 4.03 0.18 15.50; O85 6.11 0.22 16.81; H86 5.30 -0.33 16.85; H87 6.88 -0.41 16.77", "saddle 2": "Ge45 5.98 0.02 13.23; Ge49 6.04 1.49 15.20; Ge53 2.05 1.43 15.40; Ge55 4.02 2.86 15.23; Ge57 8.08 2.79 15.23; F73 3.68 -0.14 15.86; O85 5.80 0.36 16.66; H86 4.67 -0.02 16.41; H87 6.44 -0.38 16.74", "the path's end": "Ge45 5.98 0.02 13.25; Ge49 6.04 1.47 15.24; Ge53 1.97 1.50 15.35; Ge55 4.01 2.83 15.25; Ge57 8.05 2.80 15.24; F73 3.72 -0.23 15.94; O85 5.88 0.37 16.70; H86 4.61 -0.11 16.44; H87 6.57 -0.32 16.77"}, "run_times": ["r²SCAN+rVV10 relaxation in VASP, with the learned potential PET-MAD choosing the steps (84 atoms): 1,266 s on 16 vCPUs (AMD EPYC).", "r²SCAN+rVV10 single point in VASP, after a rough start in RPBE, 16 runs (84 to 87 atoms): 362 to 840 s each on 32 vCPUs (AMD EPYC, Intel Xeon).", "search for the step's paths with the learned potential PET-MAD and D3(BJ) (87 atoms): 937 s on 16 vCPUs (Intel Xeon).", "starts for a second search with the learned potential PET-MAD and D3(BJ) (87 atoms): 166 s on 8 vCPUs (Intel Xeon).", "searches for saddles and their ends with a learned potential, and not DFT (87 atoms): 40 s on one shared H100.", "single points on a second search's paths with the learned potential PET-MAD and D3(BJ) (87 atoms): 51 s on 4 vCPUs (AMD EPYC).", "r²SCAN+rVV10 relaxation in VASP, with the learned potential PET-MAD choosing the steps, 9 runs (84 to 87 atoms): 528 to 1,507 s each on 32 vCPUs (AMD EPYC, Intel Xeon).", "r²SCAN+rVV10 relaxation of a molecule in VASP, with the learned potential PET-MAD choosing the steps, 2 runs (2 to 3 atoms): 52 to 79 s each on 8 vCPUs (AMD EPYC).", "r²SCAN+rVV10 single point of a molecule in VASP, after a rough start in RPBE, 2 runs (2 to 3 atoms): 89 to 91 s each on 8 vCPUs (AMD EPYC).", "r²SCAN+rVV10 search for saddles and their ends in VASP, with the learned potential PET-MAD choosing the steps (87 atoms): 11,542 s on 32 vCPUs (AMD EPYC).", "search for the lowest product with the learned potential PET-MAD and D3(BJ) (87 atoms): 154 s on 16 vCPUs (AMD EPYC).", "first guesses at the step's saddles with the learned potential PET-MAD and D3(BJ) (87 atoms): 295 s on 16 vCPUs (AMD EPYC).", "relaxations with a learned potential, and not DFT (85 atoms): 20 s on one shared H100.", "checks of the proposed structures with the learned potential PET-MAD and D3(BJ) (87 atoms): 22 s on 8 vCPUs (Intel Xeon).", "rev-vdW-DF2 single point of a molecule in VASP, after a rough start in RPBE, 2 runs (2 to 3 atoms): 38 to 40 s each on 8 vCPUs (AMD EPYC, Intel Xeon).", "RPBE single point of a molecule in VASP, after a rough start in RPBE, 2 runs (2 to 3 atoms): 19 s each on 8 vCPUs (AMD EPYC, Intel Xeon).", "HSE06-D3(BJ) single point of a molecule in VASP, after a rough start in RPBE, 2 runs (2 to 3 atoms): 25 to 28 s each on 8 vCPUs (AMD EPYC, Intel Xeon).", "rev-vdW-DF2 single point in VASP, after a rough start in RPBE, 7 runs (84 to 87 atoms): 307 to 413 s each on 16 vCPUs (AMD EPYC, Intel Xeon).", "RPBE single point in VASP, after a rough start in RPBE, 7 runs (84 to 87 atoms): 307 to 392 s each on 16 vCPUs (AMD EPYC, Intel Xeon).", "HSE06-D3(BJ) single point in VASP, after a rough start in RPBE, 7 runs (84 to 87 atoms): 2,291 to 6,413 s each on 32 vCPUs (AMD EPYC, Intel Xeon).", "r²SCAN+rVV10 force constants by finite differences in VASP, 7 runs (84 to 87 atoms): 4,449 to 8,598 s each on 32 vCPUs (AMD EPYC, Intel Xeon).", "r²SCAN+rVV10 force constants by finite differences in VASP, 2 runs (2 to 3 atoms): 323 to 425 s each on 8 vCPUs (AMD EPYC, Intel Xeon)."]}